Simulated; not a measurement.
{"formula": "YMg4Cu", "space_group": "Cmmm", "property": "vacancy", "of": {"defect": "Mg vacancy", "site": ["Mg", "2a", 0, 0, 0], "charge": 0}, "method": {"name": "r²SCAN supercell, relaxed in a fixed cell", "program": "dft", "known_error": "In 25 pure metals the vacancy's energy was 0.3 eV from the measured one on average and up to 1.1 eV off; no alloy or metallic compound was checked, and of magnetic compounds only two oxides, whose O vacancies were 0.3 and 0.9 eV too high."}, "notes": ["It is in a supercell of 72 atoms that repeats every 11.6 Å.", "In the compound the chemical potential of Mg is at most its element's, and wherever it is lower, the vacancy costs less by as much.", "An element's sites are numbered in the order in which the structure lists them."], "caution": "The crystal's structure or ground state is in some doubt; see the notes after the results.", "values": {"formation_energy_with_its_atom_put_in_its_element_eV": 0.95, "the_same_with_no_atom_moved_eV": 1.12, "element_as": "hcp Mg (space group P6_3/mmc)", "change_of_net_moment_muB": 0.0}, "structure": {"cell": {"a": 13.502, "b": 20.225, "c": 3.873}, "sites": [["Y", "4g", 0.3013, 0, 0], ["Y", "4i", 0, 0.3675, 0], ["Mg", "2a", 0, 0, 0], ["Mg", "2c", 0.5, 0, 0.5], ["Mg", "4i", 0, 0.1654, 0], ["Mg", "8p", 0.2453, 0.1687, 0], ["Mg", "8q", 0.119, 0.2558, 0.5], ["Mg", "8q", 0.1314, 0.0802, 0.5], ["Cu", "8q", 0.1591, 0.3947, 0.5]], "relaxed_in": "r²SCAN", "starting_structure": "a calculated one from the Materials Project"}, "ground_state": {"method": "r²SCAN", "program": "dft", "energy_above_hull_meV_per_atom": 0, "magnetic_order": "none"}, "notes_on_the_results": {"notes": ["Of the sites that DFT relaxed, the cheapest is Mg1.", "Relaxing moves the nearest atoms: 10 Mg by between 0.15 Å inwards and 0.12 Å outwards.", "A learned potential (PET-OMat) gave DFT its first guesses, and found no other low minimum by pushing the atoms around this vacancy. Also relaxed: Mg5 from a pushed guess, 0.11 eV higher (its largest move is Cu's 2.93 Å and its shortest new contact is Cu–Mg at 2.82 Å); Mg6 from a pushed guess, 0.12 eV higher (its largest move is Cu's 2.97 Å and its shortest new contact is Cu–Mg at 2.79 Å); Mg3, 0.12 eV higher (its largest move is Mg's 0.13 Å); Mg5 from its first guess, 0.15 eV higher; Mg6 from its first guess, 0.20 eV higher; Mg4 from its first guess, 0.26 eV higher; Mg4 from a pushed guess, 0.30 eV higher; Mg2, 0.81 eV higher. Part of that comparison is only on the relaxation's coarser k-points.", "The remaining notes are on the crystal's structure and ground state.", "Learned potentials relaxed some other structures of this formula and put them higher, and DFT didn't calculate them, so one may still be lower."]}, "run_times": {"this_property": ["The learned potential PET-OMat, relaxations of a supercell with a vacancy (71 atoms, 6 defect positions): 63 s on 16 vCPUs (Intel Xeon).", "r²SCAN relaxation in a fixed cell, 10 runs (16 k-points, 4 steps): from 41 s to 1.8 min (both of those: 71 atoms) on 16 vCPUs, summing to 12 min.", "r²SCAN single point, 29 runs: from 33 s (71 atoms, 16 k-points) to 4.6 min (71 atoms, 105 k-points) on 16 vCPUs, summing to 55 min.", "r²SCAN single point (24 atoms, 48 k-points): 26 s on 4 vCPUs (Intel Xeon).", "Together these used 18 vCPU-hours.", "Its runs, timed or not, include those on the perfect crystal, but not any shared ones behind its element's energy."]}}